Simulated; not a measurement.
{"subject": "A step of wet etching: the Ge–H bond of Ge(GeH₃)₂(SiH₃)–H, attacked in water by water, with 3 further water molecules", "context": "The cluster is a free molecule that stands for one site of SiGe, with no lattice to hold it. The etchant is met in rinses and every aqueous bath. Clusters and etchants are crossed systematically, so this needn't be a workable etch, and one step's rate isn't a film's etch rate.", "cluster_smiles": "[SiH3][Ge:1]([GeH3])([GeH3])[H:2]", "etchant_smiles": "[OH2:3]", "numbered_atoms": "1 is the centre, 2 leaves it, and 3 or an atom like it attacks. Protons on N, O, S and halogens are free to move, so the names are of the starting forms.", "total_charge": 0, "method": {"search": "A learned potential (OrbMol-v2), with a correction for the solvent that we fitted to DFT, searched at random for the complexes, intermediates and saddles, with protons passing directly or by way of the other molecules. It kept only paths on which the named etchant breaks the named bond, though a water may bind the centre too, and which leave the cluster's other bonds whole. So an attack by another of the molecules, on another bond or on a capping group may be faster. Most of that search ran on a quicker network that we taught to copy the potential, which then refined the lowest. All structures are closed shells, so no path by way of radicals, or of the solid's own electrons and holes, was searched.", "structures_and_vibrations": "B3LYP-D4 in PySCF, in a C-PCM continuum of water with SMD's radii (but at least 2 Å for metals), then converged the lowest candidates, followed each saddle downhill to both its ends by relaxations in short steps, and gave the vibrations, by differences of its forces. Its basis is def2-SVP on H to F, and def2-TZVP on heavier atoms without the main groups' f functions, with diffuse functions on N, chalcogens and halogens. Every structure, vibration and energy here is from DFT or beyond. ", "energies": "Final energies are single points by PySCF, in the def2-TZVPD basis with density fitting, in SMD's continuum of water at 25 °C, with SMD18's radii for Br and I and at least 2 Å for each metal. Elements past Kr have def2's scalar-relativistic core potentials, and there is no other relativity, no spin–orbit coupling and no counterpoise correction. The second continuum is C-PCM, with 1.2 times the van der Waals radii (1.32 Å for H, and at least 2.4 Å for metals) and no surface tensions. The values in a vacuum are on the same structures. There most ions with two or more negative charges don't bind their last electrons, which only the basis holds in. CCSD(T) is a composite estimate of its basis limit in a vacuum, with ωB97M-V's solvation energy added: Hartree–Fock in quadruple zeta, MP2's correlation extrapolated from triple and quadruple zeta (both by PySCF), and Psi4's DLPNO-CCSD(T) less its local MP2 in triple zeta, with its normal cut-offs, but for a tight one on pairs and looser ones on triples. The bases are jun-cc-pV(n+d)Z for H, B to F and Al to Cl, cc-pwCVnZ for the d block, and aug-cc-pwCVnZ less its highest diffuse shell for the heavier p block, with core potentials from Cu on. The d block's outer cores and the heavier p block's d shells are correlated, and other cores are frozen. On 14 small reactions of ours, the local approximation was 0.014 eV (0.6% of their mean size) from canonical CCSD(T) on average, and at most 0.04 eV (3%), and bound every complex a little too weakly.", "charges_and_bond_orders": "Charges, Wiberg's bond orders (both in intrinsic atomic orbitals) and frontier levels are ωB97M-V's in SMD. Atoms are numbered by their lines in that point's own structure, and angles are in degrees.", "free_energies": "A free energy adds to each method's energy the zero-point and thermal terms of a rigid rotor and harmonic oscillator, with Grimme's free-rotor entropy for soft modes, at 1 mol/L. Each state is the lowest arrangement that was found for it, with no symmetry number or entropy of conformers, so values are for one bond. Changes of conformer and of hydrogen bonds, the moves of protons away from an intermediate's centre or within the reactants' and products' complexes, and a metal's uptake of water are all taken to be fast.", "barriers_and_rates": "The barrier is the largest rise in free energy along the path, from the separate reactants, their complex, or any intermediate that is reached before that rise's top. B3LYP-D4, with estimated thermal terms, judges which minima off the path are so reached. But where such a minimum seemed deep enough to raise the barrier, and its way in lay within about 30 kJ/mol of that top, ωB97M-V at 25 °C settles it for all methods. Every method's barrier is along the path that is lowest by ωB97M-V, which needn't be its own lowest. Rates are Eyring's, with no tunnelling or recrossing. The continuum is that of pure water at 25 °C at every temperature, which is a rough stand-in for a hot or concentrated bath, and its own entropy is counted in the energy. Bringing molecules together costs a gas's entropy here, so a barrier from the separate reactants probably grows too fast with temperature, by roughly 15 kJ/mol in 100 K, and these rates give no reliable activation energy."}, "known_errors": "These calculations missed their check against measurements, in every method. On 31 measured rates of molecules in water, ωB97M-V's barriers are 13 kJ/mol (17%) off on average, which is over a hundredfold in rate. It orders 49 of 53 clearly different pairs of molecules' rates rightly, but its differences are about as far off as the measured ones are large. Against 19 etch rates of Si, Ge and their compounds, each taken as one site's barrier, it's 27 kJ/mol (30%) off, and orders only 16 of 21 clear pairs rightly, so it doesn't predict selectivities. Its 22 activation energies are 30 kJ/mol (51%) too low on average. No molecule tested an oxidation, fluoride's attack on Si, or any bond of Si or Ge but Si–O, and nothing tested HfO₂, ZrO₂, a low-k film or any III–V compound but AlN. For bonds of Ge, ωB97M-V rightly makes SiGe slower than Si in TMAH, but with a barrier 40 kJ/mol (46%) too high. That of Ge in H₂O₂ is 57 (83%) too high, which wrongly makes it slower than Si there, though it really etches far faster. In our own tests, three new searches in place of the one, with an earlier and less thorough way of following them up, moved 102 barriers by 4 kJ/mol (6%) on average, 13 of them by over 10, and by at most 26. Converging and vibrating the structures again in a triple-zeta basis on every atom moved 21 smaller cases' barriers by 1.2 kJ/mol (1.4%) on average, and by at most 4. The forces leave out the grid's response. Adding it, on a finer grid, moved 34 structures' free energies by 0.3 kJ/mol on average (0.4% of a typical barrier), and by at most 3.", "separate_reactants": {"about": "The zero of every level is the cluster alone at 1 mol/L, and the etchant together with its waters at 13.8 mol/L, which is pure water's 55.3 shared among such clusters, each in the continuum.", "cluster": {"centre": "Ge2", "centre's_charge": -0.03, "centre's_neighbours": [{"atoms": "Ge2–H8", "group": "H, which leaves", "length_ang": 1.548, "bond_order": 0.96, "charge": -0.06}, {"atoms": "Ge2–Si1", "group": "SiH₃", "length_ang": 2.389, "bond_order": 1.0, "charge": 0.44, "angle_from_the_leaving_atom": 109}, {"atoms": "Ge2–Ge3", "group": "GeH₃", "length_ang": 2.439, "bond_order": 0.99, "charge": 0.28, "angle_from_the_leaving_atom": 109}, {"atoms": "Ge2–Ge4", "group": "GeH₃", "length_ang": 2.439, "bond_order": 0.99, "charge": 0.28, "angle_from_the_leaving_atom": 109}], "highest_filled_eV": -9.323, "lowest_empty_eV": 1.135}, "etchant_with_its_waters": {"molecules": "4 H₂O", "highest_filled_eV": -11.552}}, "mechanism": "direct: no adduct of the new group was found to lie on the path", "lowest_path_found": [{"point": "the reactants' complex", "molecules": "Ge₃SiH₁₀ + 4 H₂O", "free_energy_at_25_C_kJ_per_mol": {"ωB97M-V": 21.5, "PBE0-D3(BJ)": 20.8, "r²SCAN-D4": 21.6, "LC-ωPBE-D3(BJ)": 20.1, "ωB97M-V in C-PCM": 34.9}, "energy_without_thermal_terms_by_ωB97M-V_kJ_per_mol": -24.9, "centre": "Ge2", "centre's_charge": -0.03, "centre's_neighbours": [{"atoms": "Ge2–H5", "group": "H, which leaves", "length_ang": 1.543, "bond_order": 0.96, "charge": -0.06}, {"atoms": "Ge2–Si1", "group": "SiH₃", "length_ang": 2.39, "bond_order": 0.99, "charge": 0.45, "angle_from_the_leaving_atom": 109}, {"atoms": "Ge2–Ge3", "group": "GeH₃", "length_ang": 2.44, "bond_order": 0.99, "charge": 0.28, "angle_from_the_leaving_atom": 109}, {"atoms": "Ge2–Ge4", "group": "GeH₃", "length_ang": 2.439, "bond_order": 0.99, "charge": 0.28, "angle_from_the_leaving_atom": 109}]}, {"point": "saddle 1", "what": "Between the two ends of its descents, Ge2–O6 forms, Ge2–H5 breaks, H21 moves from O7 to H5, H24 moves from O8 to O7, H25 moves from O9 to O8 and H26 moves from O6 to O9.", "unstable_mode_per_cm": "402i", "that_mode_mostly_changes": ["Ge2–H5", "H5–H21"], "free_energy_at_25_C_kJ_per_mol": {"ωB97M-V": 195.3, "PBE0-D3(BJ)": 187.0, "r²SCAN-D4": 176.1, "LC-ωPBE-D3(BJ)": 197.8, "ωB97M-V in C-PCM": 212.4}, "energy_without_thermal_terms_by_ωB97M-V_kJ_per_mol": 153.6, "centre": "Ge2", "centre's_charge": 0.2, "centre's_neighbours": [{"atoms": "Ge2–H5", "group": "H, which leaves", "length_ang": 1.824, "bond_order": 0.52, "charge": -0.3}, {"atoms": "Ge2–Si1", "group": "SiH₃", "length_ang": 2.393, "bond_order": 0.97, "charge": 0.44, "angle_from_the_leaving_atom": 89}, {"atoms": "Ge2–Ge3", "group": "GeH₃", "length_ang": 2.45, "bond_order": 0.95, "charge": 0.27, "angle_from_the_leaving_atom": 90}, {"atoms": "Ge2–Ge4", "group": "GeH₃", "length_ang": 2.451, "bond_order": 0.96, "charge": 0.26, "angle_from_the_leaving_atom": 88}, {"atoms": "Ge2–O6", "group": "OH", "length_ang": 2.12, "bond_order": 0.35, "charge": -0.95, "hydrogen_bonds_accepted": 1, "angle_from_the_leaving_atom": 172}], "other_changing_bonds": [{"atoms": "H5–H21", "length_ang": 1.272, "bond_order": 0.19}, {"atoms": "O7–H21", "length_ang": 1.065, "bond_order": 0.6}, {"atoms": "O7–H24", "length_ang": 1.066, "bond_order": 0.59}, {"atoms": "O8–H24", "length_ang": 1.438, "bond_order": 0.24}]}, {"point": "the products' complex", "molecules": "Ge₃SiH₁₀O + H₂ + 3 H₂O", "free_energy_at_25_C_kJ_per_mol": {"ωB97M-V": 26.2, "PBE0-D3(BJ)": 29.5, "r²SCAN-D4": 22.0, "LC-ωPBE-D3(BJ)": 28.7, "ωB97M-V in C-PCM": 35.9}, "energy_without_thermal_terms_by_ωB97M-V_kJ_per_mol": 3.3, "centre": "Ge2", "centre's_charge": 0.4, "centre's_neighbours": [{"atoms": "Ge2–H5", "group": "H₂, which leaves", "length_ang": 4.435, "bond_order": 0, "charge": -0.0}, {"atoms": "Ge2–Si1", "group": "SiH₃", "length_ang": 2.395, "bond_order": 0.97, "charge": 0.44}, {"atoms": "Ge2–Ge3", "group": "GeH₃", "length_ang": 2.447, "bond_order": 0.96, "charge": 0.27}, {"atoms": "Ge2–Ge4", "group": "GeH₃", "length_ang": 2.451, "bond_order": 0.95, "charge": 0.25}, {"atoms": "Ge2–O6", "group": "OH", "length_ang": 1.852, "bond_order": 0.73, "charge": -0.85, "hydrogen_bonds_accepted": 1}], "imaginary_modes_counted_as_real_per_cm": ["3i"]}], "barrier": {"at_25_C_kJ_per_mol": {"ωB97M-V": 195.3, "PBE0-D3(BJ)": 187.0, "r²SCAN-D4": 176.1, "LC-ωPBE-D3(BJ)": 197.8, "ωB97M-V in C-PCM": 212.4}, "range_over_the_methods_kJ_per_mol": 36.3, "that_range_as_percent_of_ωB97M-V's_barrier": 19, "by_ωB97M-V_it_runs": "from the separate reactants to saddle 1", "its_parts_by_ωB97M-V_kJ_per_mol": {"energy_in_a_vacuum": 191.9, "the_continuum": -38.3, "zero_point_energy": -7.7, "thermal_enthalpy": -2.7, "minus_T_times_entropy": 52.1}, "the_same_rise_by_the_structures'_B3LYP-D4_kJ_per_mol": 197.0}, "rates": [{"celsius": 25, "barrier_by_ωB97M-V_kJ_per_mol": 195.3, "log10_of_the_rate_per_second_in_pure_water": {"ωB97M-V": -21.4, "PBE0-D3(BJ)": -20.0, "r²SCAN-D4": -18.1, "LC-ωPBE-D3(BJ)": -21.9, "ωB97M-V in C-PCM": -24.4}}, {"celsius": 80, "barrier_by_ωB97M-V_kJ_per_mol": 205.0, "log10_of_the_rate_per_second_in_pure_water": {"ωB97M-V": -17.5, "PBE0-D3(BJ)": -16.2, "r²SCAN-D4": -14.6, "LC-ωPBE-D3(BJ)": -17.8, "ωB97M-V in C-PCM": -20.0}}, {"celsius": 160, "barrier_by_ωB97M-V_kJ_per_mol": 219.1, "log10_of_the_rate_per_second_in_pure_water": {"ωB97M-V": -13.5, "PBE0-D3(BJ)": -12.5, "r²SCAN-D4": -11.1, "LC-ωPBE-D3(BJ)": -13.8, "ωB97M-V in C-PCM": -15.5}}], "net_reaction": {"about": "That bond's reaction with the neutral reagent, between separate molecules in the continuum with no explicit water, each at 1 mol/L but for water, which is pure. Against eight measured equilibria, ωB97M-V's net reactions are 28 kJ/mol (109%) too favourable for the four in which HF replaces a borate's OH, and 6 (47%) off on average for the rest.", "smiles": "O + [SiH3][GeH]([GeH3])[GeH3] >> [H][H] + [OH][Ge]([SiH3])([GeH3])[GeH3]", "free_energy_at_25_C_kJ_per_mol": {"ωB97M-V": 11.6, "PBE0-D3(BJ)": 17.0, "r²SCAN-D4": 6.2, "LC-ωPBE-D3(BJ)": 16.3, "CCSD(T)": 15.3, "ωB97M-V in C-PCM": 9.4}, "energy_without_thermal_terms_by_ωB97M-V_kJ_per_mol": 25.7}, "other_saddles_or_held_points": {"about": "These are the structures' own B3LYP-D4 energies, with no thermal terms, above the reactants' complex. None is on the paths above.", "list": [{"between": ["the products' complex", "an intermediate with the bond broken and a new group on the centre"], "is_a_saddle": true, "energy_kJ_per_mol": 185.3, "changing_bonds_ang": ["H–H 1.38", "O–H 1.16", "O–H 1.27", "O–H 1.03"]}]}, "starts_in_the_search": 8703, "series": ["Ge–H, with SiH₃ or GeH₃ on the centre, in which what changes is the number of GeH₃ groups on the centre", "Ge(GeH₃)₂(SiH₃)–H with each etchant"], "structures_ang": {"the separate cluster": ["Si -0.802 1.005 1.896", "Ge -0.627 -0.116 -0.207", "Ge 0.534 1.290 -1.828", "Ge 0.560 -2.231 0.048", "H -1.515 0.162 2.893", "H -1.540 2.289 1.757", "H 0.556 1.301 2.423", "H -2.052 -0.408 -0.736", "H 0.637 0.581 -3.195", "H 1.963 1.597 -1.334", "H -0.204 2.631 -2.033", "H -0.168 -3.163 1.040", "H 0.675 -2.961 -1.307", "H 1.985 -1.978 0.582"], "the reactants' complex": ["Si 0.378 -1.104 3.463", "Ge 0.198 -0.031 1.336", "Ge -1.781 1.395 1.293", "Ge 2.187 1.312 0.898", "H 0.062 -1.112 0.242", "O 1.621 -0.648 -2.438", "O -0.202 1.392 -2.267", "O -2.255 -0.429 -2.038", "O -0.425 -2.480 -2.292", "H 0.510 -0.080 4.532", "H -0.829 -1.925 3.752", "H 1.569 -1.994 3.521", "H -3.045 0.576 0.948", "H -1.633 2.515 0.242", "H -1.998 2.057 2.671", "H 2.499 2.199 2.122", "H 1.971 2.236 -0.318", "H 3.419 0.424 0.622", "H 0.372 -1.896 -2.348", "H 1.037 0.152 -2.398", "H -0.083 1.855 -1.423", "H -0.316 -2.970 -1.464", "H 2.058 -0.600 -3.301", "H -2.644 -0.437 -1.150", "H -0.997 0.819 -2.133", "H -1.671 -1.227 -2.072"], "saddle 1": ["Si -2.916 -0.004 -1.679", "Ge -0.822 0.077 -0.525", "Ge 1.105 -0.123 -2.025", "Ge -1.092 0.215 1.907", "H -0.892 -1.739 -0.363", "O -0.465 2.163 -0.654", "O 1.013 -2.497 0.757", "O 2.526 -0.537 1.124", "O 1.681 2.028 0.902", "H -3.955 -0.653 -0.832", "H -3.415 1.348 -2.055", "H -2.793 -0.803 -2.929", "H 2.222 0.908 -1.764", "H 0.603 0.113 -3.472", "H 1.734 -1.534 -1.990", "H -1.375 1.662 2.375", "H -2.310 -0.655 2.308", "H 0.117 -0.308 2.710", "H 1.429 2.366 1.774", "H -1.174 2.653 -0.211", "H 0.133 -2.184 0.245", "H 0.727 -2.811 1.634", "H 3.271 -0.584 0.504", "H 1.632 -1.643 0.905", "H 2.157 0.389 1.031", "H 0.860 2.152 0.324"], "the products' complex": ["Si -2.357 1.790 -1.202", "Ge -0.808 0.857 0.368", "Ge -0.754 1.964 2.549", "Ge -1.038 -1.568 0.648", "H -1.225 -1.774 -3.179", "O 0.827 1.199 -0.431", "O 1.608 -0.776 -2.121", "O 2.703 0.367 1.420", "O 2.721 -2.036 0.059", "H -2.173 1.159 -2.534", "H -2.144 3.256 -1.329", "H -3.745 1.541 -0.735", "H -0.494 3.477 2.396", "H 0.378 1.355 3.404", "H -2.092 1.760 3.287", "H -0.895 -2.311 -0.695", "H -2.429 -1.884 1.238", "H 0.035 -2.099 1.621", "H 2.042 -2.601 0.458", "H -0.994 -1.519 -3.859", "H 2.299 -1.679 -0.763", "H 0.820 -1.198 -2.496", "H 2.168 0.279 2.224", "H 1.260 -0.019 -1.581", "H 2.740 -0.542 1.031", "H 1.545 1.003 0.221"]}, "run_times": ["search by a learned potential (OrbMol-v2) plus a model of solvation (26 atoms): 795 s on 32 vCPUs (AMD EPYC).", "convergence of saddles, with the descents to their ends, by B3LYP-D4 in C-PCM water, in PySCF, 3 runs (26 atoms): 1,218 to 2,348 s each on 8 vCPUs (AMD EPYC).", "relaxation of the lowest candidates by B3LYP-D4 in C-PCM water, in PySCF, 3 runs (15 to 26 atoms): 194 to 640 s each on 8 vCPUs (AMD EPYC).", "vibrations by B3LYP-D4 in C-PCM water, in PySCF, 6 runs (14 to 26 atoms): 206 to 1,292 s each on 16 vCPUs (AMD EPYC, Intel Xeon).", "def2-TZVPD single points in PySCF, in four functionals in SMD water, and in ωB97M-V also in C-PCM and a vacuum, 9 runs (2 to 26 atoms): 5 to 1,028 s each on 4 vCPUs (AMD EPYC, Intel Xeon).", "search by a learned potential (OrbMol-v2) plus a model of solvation, 3 runs (12 to 15 atoms): 20 to 287 s each on 16 vCPUs (AMD EPYC).", "relaxation of the lowest candidates by B3LYP-D4 in C-PCM water, in PySCF, 4 runs (2 to 14 atoms): 12 to 133 s each on 4 vCPUs (AMD EPYC).", "vibrations by B3LYP-D4 in C-PCM water, in PySCF, 3 runs (2 to 12 atoms): 4 to 235 s each on 4 vCPUs (AMD EPYC, Intel Xeon).", "search by a learned potential (OrbMol-v2) plus a model of solvation, 2 runs (2 to 3 atoms): 10 to 13 s each on 4 vCPUs (AMD EPYC)."]}